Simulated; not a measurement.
{"formula": "Y3Co2Ga9", "space_group": "Immm", "property": "magnetic ground state among collinear orders", "method": {"name": "r²SCAN", "program": "dft", "known_error": "On metals of V to Ni other than oxides and halides in our tests, it told rightly whether a magnet has a net moment or is an antiferromagnet in 82 of 96, made strong magnets' net moments 14% too large on average, and gave moments to 13 of 22 that have no magnetic order. Its competing phases and elements may have used any of our builds. Put on one zero, their energies agreed within 0.13 meV per atom in nine of ten, but about one magnetic run in fifty ended in another state."}, "notes": ["The moments are spins alone, and a site's is that within a sphere whose radius is about 0.4 of its atom's shortest bond.", "r²SCAN puts the magnetic metals Cr, Fe and Co too low in energy beside many of their compounds, so one that has been made can seem unstable, most of all where that element is among its competing phases.", "Plain r²SCAN's moments in the antiferromagnetic metals that we tested were about right where the measured ones are large, but 1 to 2 μB too high where those are about 2 μB or less. Plain r²SCAN also gives moments, small or large, to many metals that have no magnetic order."], "caution": "Some of these results are doubtful; see the notes after them.", "structure": {"cell": {"a": 4.164, "b": 9.42, "c": 12.238}, "sites": [["Y", "2a", 0, 0, 0], ["Y", "4i", 0, 0, 0.3042], ["Co", "4h", 0, 0.1797, 0.5], ["Ga", "2d", 0.5, 0, 0.5], ["Ga", "8l", 0, 0.2835, 0.131], ["Ga", "8l", 0, 0.3624, 0.3488]], "relaxed_in": "r²SCAN", "starting_structure": "a calculated one from the Alexandria database"}, "values": {"magnetic_order": "antiferromagnetic", "kind_of_order_is_decided_in_this_method": true, "net_moment_μB_per_formula_unit": 0.0, "site_moments_μB": {"Co": [1.19, -1.19]}, "list_of_orders": [{"order": "the ground state's order (spins opposed in none of the Co–Co pairs at 3.33 Å, none at 4.17 Å, all at 6.04 Å and half at 6.61 Å)", "energy_meV_per_magnetic_atom": -32}, {"order": "spins opposed in none of the Co–Co pairs at 3.33 Å, none at 4.17 Å, none at 6.04 Å and all at 6.61 Å", "energy_meV_per_magnetic_atom": -0.5}, {"order": "parallel spins", "energy_meV_per_magnetic_atom": 0}, {"order": "spins opposed in all of the Co–Co pairs at 3.33 Å, all at 4.17 Å, none at 6.04 Å and half at 6.61 Å", "energy_meV_per_magnetic_atom": 8.3}]}, "ground_state": {"method": "r²SCAN", "program": "dft", "energy_above_hull_meV_per_atom": 30}, "notes_on_the_results": {"notes": ["By their coarse meshes of k-points, the list's energies can be several meV off.", "Spins are parallel out to 5.37 Å, and opposed in all of the Co–Co pairs at 6.03 Å and in half at 6.60 Å. The spins form (011) layers 2.7 to 4.8 Å apart, two up and two down.", "This is the lowest state found from 11 collinear starts. The list's distances and energies, per Co, are from rougher runs with fewer k-points, on the structure relaxed from parallel spins. With the two compared states relaxed and with the full k-points, this state lies 39 meV per Co below parallel spins. The list leaves out further states, from +8.5 up."]}}